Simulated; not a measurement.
{"formula": "CdGa2Cl4", "space_group": "Pbam", "property": "refractive index and optical absorption", "method": {"name": "r²SCAN+rVV10 by independent particles, moved to HSE06's gap, without excitons, local fields, phonons or spin–orbit coupling", "program": "dft", "known_error": "In our tests on 54 crystals with direct gaps over 1.2 eV, it missed the refractive index measured below the gap by 3% on average, while Abbe numbers were about a quarter too high, and absorption near the edge was often only half the measured."}, "notes": ["The onsets share the error of HSE06's gap. In our tests on 31 oxides and halides of Zn, Cd, Ga, In, Ge, Sn or Sb, HSE06's gap was nearly always narrower than the measured one, by 0.55 eV on average.", "Coordinates of k are in the reciprocal axes of the conventional cell.", "The remaining notes are on the crystal's structure and ground state.", "The gap of a halide in r²SCAN+rVV10 is typically 25 to 35% too narrow, by our tests."], "structure": {"cell": {"a": 8.288, "b": 11.5, "c": 3.913}, "sites": [["Cd", "2a", 0, 0, 0], ["Ga", "4h", 0.1118, 0.3127, 0.5], ["Cl", "4g", 0.1444, 0.8004, 0], ["Cl", "4h", 0.1876, 0.0778, 0.5]], "relaxed_in": "r²SCAN+rVV10", "starting_structure": "a calculated one from the Alexandria database"}, "values": {"refractive_index_at_long_wavelengths": 2.04, "electronic_permittivity": 4.18, "refractive_index_at_589_nm": 2.13, "refractive_index_at_589_nm_by_polarisation": {"along a": 2.15, "along b": 2.09, "along c": 2.15}, "birefringence_at_long_wavelengths": 0.043, "birefringence_at_589_nm": 0.054, "abbe_number": 16, "onset_of_direct_absorption_at_1_per_μm_eV": 3.43, "onset_above_band_gap_eV": 0.03, "onset_of_direct_absorption_at_10_per_μm_eV": 4.19, "direct_absorption_at_589_nm_per_μm": 0, "efficiency_of_an_ideal_solar_cell_0.5_μm_thick_by_direct_absorption_percent": 1.5}, "ground_state": {"method": "r²SCAN+rVV10", "program": "dft", "energy_above_hull_meV_per_atom": 109, "magnetic_order": "none"}, "notes_on_the_results": {"notes": ["Every transition is moved up by 0.49 eV, which makes the least direct gap 3.41 eV, as in HSE06. That is also its band gap, to within 0.02 eV.", "The transition across r²SCAN+rVV10's least direct gap, at the zone-boundary point k = (0, 0, 0.5), is allowed: its Kane energy 2|p|²/m is 2.13 eV, as a mean over polarisations (0.00 along a, 0.00 along b and 6.4 along c). That is summed over the 2 transitions within about 0.03 eV of the lowest.", "Some polarisation reaches 1 per μm at 3.41 eV, and at 4.15 eV all of them do, a spread of 0.74 eV. By axis, it is first reached at 3.93 eV along a, 4.15 eV along b and 3.41 eV along c.", "Up to 10 eV, the mean ε₂, smoothed by 0.1 eV, has a peak of 6.2 at 6.6 eV."]}, "run_times": {"this_property": ["HSE06 single point with band energies (14 atoms, 30 k-points, bands at 3 k-points): 23 s on 16 vCPUs (Intel Xeon).", "r²SCAN+rVV10 single point with independent-particle optics (14 atoms, 48 k-points, 24-point k-mesh for the optics, 142 bands, k·p interpolation between the k-points): 78 s on 4 vCPUs (Intel Xeon).", "r²SCAN+rVV10 single point with independent-particle optics (14 atoms, 48 k-points, 1 k-point for the optics, 30 empty bands): 41 s on 4 vCPUs (Intel Xeon).", "Together these used 14 vCPU-minutes."]}}